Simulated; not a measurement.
{"formula": "Sr3LaMn4O12", "space_group": "Im-3m", "property": "magnetic ground state among collinear orders", "method": {"name": "r²SCAN+U (U = 1.7 eV on Mn)", "program": "dft", "known_error": "On oxides and halides with a U in our tests, it told rightly whether a magnet has a net moment or is an antiferromagnet in 158 of 184, missed measured ordered moments by 0.3 μB on average, and gave an order to 10 of 11 that really have none. Its competing phases and elements may have used any of our builds. Put on one zero, their energies agreed within 0.13 meV per atom in nine of ten, but about one magnetic run in fifty ended in another state."}, "notes": ["The moments are spins alone, and a site's is that within a sphere whose radius is about 0.4 of its atom's shortest bond."], "caution": "Some of these results are doubtful; see the notes after them.", "values": {"magnetic_order": "antiferromagnetic", "kind_of_order_is_decided_in_this_method": false, "net_moment_μB_per_formula_unit": 0.0, "site_moments_μB": {"Mn": [2.81, -2.81]}, "list_of_orders": [{"order": "parallel spins", "energy_meV_per_magnetic_atom": 0}, {"order": "the ground state's order (spins opposed in 1/3 of the Mn–Mn pairs at 3.83 Å and 2/3 at 5.42 Å)", "energy_meV_per_magnetic_atom": 2.9}, {"order": "spins opposed in half of the Mn–Mn pairs at 3.83 Å and half at 5.42 Å", "energy_meV_per_magnetic_atom": 15.1}, {"order": "spins opposed in 2/3 of the Mn–Mn pairs at 3.83 Å and 2/3 at 5.42 Å", "energy_meV_per_magnetic_atom": 22}, {"order": "spins opposed in all of the Mn–Mn pairs at 3.83 Å and none at 5.42 Å", "energy_meV_per_magnetic_atom": 156}]}, "structure": {"cell": {"a": 7.665}, "sites": [["Sr", "6b", 0, 0.5, 0.5], ["La", "2a", 0, 0, 0], ["Mn", "8c", 0.25, 0.25, 0.25], ["O", "24h", 0, 0.2467, 0.2467]], "relaxed_in": "r²SCAN+U (U = 1.7 eV on Mn)", "starting_structure": "a calculated one from the Alexandria database"}, "ground_state": {"method": "r²SCAN+U", "program": "dft", "energy_above_hull_meV_per_atom": 10}, "notes_on_the_results": {"notes": ["By their coarse meshes of k-points, the list's energies can be several meV off.", "The magnetic order is undecided, since the lowest states are too close to rank with confidence. One of them has a net moment of 13.0 μB per formula unit, and the values are for another. Spins are opposed in 1/3 of the Mn–Mn pairs at 3.83 Å and in 2/3 at 5.42 Å. The spins form alternating (100) layers, 3.8 Å apart. The pairs that O bridges at over 140° are Mn–O–Mn at 3.83 Å (178°), 1/3 opposed.", "This is the lowest state found from seven collinear starts. The list's distances and energies, per Mn, are from rougher runs with fewer k-points, on the structure relaxed from parallel spins. With the two compared states relaxed and with the full k-points, this state lies 3.9 meV per Mn below parallel spins. The list leaves out further states, from +107 up.", "In its magnetic order, a distortion strains the crystal by up to 1.2%, which is averaged out in the structure that is given. Before that averaging, Mn has 6 O (2 at 1.89 and 4 at 1.93 Å).", "The electrons with a U may settle in several states, and this is the lowest that a search found in this cell.", "The crystal comes out as a metal with its U, which suits insulators: a U favours moments, and an order of charges or orbitals that would open a gap can be missed."]}}